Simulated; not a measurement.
{"formula": "RbInBr2", "space_group": "Pmmn", "property": "effective masses", "method": {"name": "r²SCAN+rVV10 without spin–orbit coupling or phonons, as the bare bands' conductivity masses, averaged over each edge's carriers at 300 K", "program": "The DFT code and BoltzTraP2 26.3.1", "known_error": "In our tests against HSE06 with spin–orbit coupling, r²SCAN's mean masses were 8% off for the electrons of 12 semiconductors and 13% off for the holes of nine, which were mostly too light."}, "notes": ["A carrier's mass is the harmonic mean over directions.", "The distance to the next band is the least at one k-point, among the states within 0.1 eV of the edge.", "Spin–orbit coupling on its heavy atoms can change the masses markedly.", "Spin–orbit coupling splits a degenerate valence top, and can make the holes' density-of-states mass lighter.", "Coordinates of k are in the reciprocal axes of the conventional cell.", "The remaining notes are on the crystal's structure and ground state.", "The gap of a halide in r²SCAN+rVV10 is typically 25 to 35% too narrow, by our tests."], "structure": {"origin_choice": 2, "cell": {"a": 4.744, "b": 6.702, "c": 9.49}, "sites": [["Rb", "2a", 0.25, 0.25, 0.1316], ["In", "2a", 0.25, 0.25, 0.6256], ["Br", "2b", 0.25, 0.75, 0.1277], ["Br", "2b", 0.25, 0.75, 0.613]], "relaxed_in": "r²SCAN+rVV10", "starting_structure": "a calculated one from the Alexandria database"}, "values": {"electron_mass_mₑ": 0.63, "electron_masses_by_direction_mₑ": {"along b": 0.33, "along a": 0.7, "along c": 4.2}, "electron_density_of_states_mass_mₑ": 1.4, "effective_density_of_conduction_states_at_300_K_per_cm3": 4.1e+19, "conduction_bottom_at": "zone-boundary point k = (0, 0.5, 0.5)", "distance_to_the_next_conduction_band_eV": 0.0, "hole_mass_mₑ": 0.91, "hole_masses_by_direction_mₑ": {"along b": 0.33, "along a": 5.5, "along c": 9.5}, "hole_density_of_states_mass_mₑ": 4.1, "effective_density_of_valence_states_at_300_K_per_cm3": 2.1e+20, "valence_top_at": "zone-boundary point k = (0.5, 0.5, 0.5)", "distance_to_the_next_valence_band_eV": 0.0}, "ground_state": {"method": "r²SCAN+rVV10", "program": "dft", "energy_above_hull_meV_per_atom": 57, "magnetic_order": "none"}, "notes_on_the_results": {"notes": ["Two bands meet at the conduction bottom, to within 5 meV.", "Two bands meet at the valence top, to within 5 meV.", "The remaining notes are on the crystal's structure and ground state.", "Another structure of this formula, one from OQMD in space group P4/mmm, lies 6 meV per atom below the crystal."]}, "run_times": {"this_property": ["r²SCAN+rVV10 single point with band energies (8 atoms, 36 k-points, bands at 42 k-points): 13 s on 4 vCPUs (Intel Xeon).", "r²SCAN+rVV10 single point with band energies, 5 runs (8 atoms, 36 k-points): from 4 s (bands at 250 k-points) to 23 s (bands at 320 k-points) on 16 vCPUs, summing to 59 s.", "BoltzTraP2, band interpolation and Boltzmann transport (8 atoms, 4 bands, 665 irreducible k-points): 17 s on 4 vCPUs (AMD EPYC).", "Together these used 18 vCPU-minutes."]}}